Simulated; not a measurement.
{"formula": "Na3NiF6", "space_group": "P2_1/c", "property": "relaxed structure and formation energy", "method": {"name": "r²SCAN+U (U = 2.4 eV on Ni)", "program": "dft", "known_error": "On oxides and halides with a U in our tests, it missed measured formation enthalpies by 0.03 eV per atom and volumes by 1% on average. Its competing phases and elements may have used any of our builds. Put on one zero, their energies agreed within 0.13 meV per atom in nine of ten, but about one magnetic run in fifty ended in another state."}, "notes": ["The hull is built from a list of measured and predicted phases of these elements, in the same method. Most of those were relaxed by a learned potential and then loosely by DFT, which in a few left the potential's cell as it was.", "The energies of the metals with a U, and of O₂, F₂ and Cl₂, each have a shift that is fitted to measured formation enthalpies.", "In our tests on fluorides of Cr and Co, the method favoured the metal's higher valence by about 0.2 eV per metal atom, which bears on the energy above the hull.", "A label such as Na1 counts that element's sites, in the structure's order.", "The formation energy is relative to bcc Na, Ni's fitted energy and F₂'s fitted energy.", "In our tests on five chlorides and bromides, the gap in r²SCAN with a U was up to 1.5 eV too narrow. We have tested no fluoride, whose gap may be several eV too narrow.", "r²SCAN+U can choose the wrong magnetic order, or give one to a crystal that really has none."], "caution": "Some of these results are doubtful; see the notes after them.", "values": {"formation_energy_eV_per_atom": -2.602, "energy_above_hull_meV_per_atom": 0, "band_gap_eV": 1.26, "gap_is_direct": true, "least_direct_gap_eV": 1.26, "density_g_per_cm3": 3.38, "volume_Å3_per_atom": 11.86, "magnetic_order": "ferromagnetic", "kind_of_order_is_decided_in_this_method": false, "net_moment_μB_per_formula_unit": 1.0, "dimensions_of_bonding": 3, "is_polar": false, "nearest_neighbours_Å": {"Ni–F": 1.82, "Na–F": 2.2}, "neighbours": {"Na1": "6 F (2 at 2.20, 2 at 2.25 and 2 at 2.29 Å) [NaF₆ octahedron, angles 82 to 98°]", "Na2": "8 F (7 at 2.26 to 2.62 and 1 at 2.97 Å) [1 more F at 3.27 Å]", "Ni": "6 F (4 at 1.82 and 2 at 1.99 Å) [NiF₆ octahedron]", "F1": "1 Ni at 1.82 Å and 4 Na at 2.25 to 2.62 Å", "F2": "1 Ni at 1.99 Å and 4 Na (3 at 2.20 to 2.40 and 1 at 2.97 Å)", "F3": "1 Ni at 1.82 Å and 3 Na (1 at 2.29, 1 at 2.30 and 1 at 2.33 Å)"}, "shortest_distances_of_other_pairs_Å": {"Na–Na": 3.12, "Na–Ni": 3.19}, "lowest_mixture_of_other_formulas": [{"formula": "Na2NiF5", "space_group": "P2_1/c", "share_of_atoms": 0.8, "formation_energy_eV_per_atom": -2.507, "structure_is_by_analogy": true}, {"formula": "NaF", "space_group": "Fm-3m", "share_of_atoms": 0.2, "formation_energy_eV_per_atom": -2.962, "structure_is_from": "the Materials Project"}], "energy_above_that_mixture_meV_per_atom": -5}, "measured": ["Measured at an unlisted temperature: a = 5.440 Å, b = 5.670 Å, c = 9.543 Å and β = 124.65° (Henkel and Hoppe, Zeitschrift für anorganische und allgemeine Chemie 364, 253, 1969; COD 1537404). The relaxed volume is 2.0% smaller. Only the cell is compared, since that entry's coordinates are uncertain.", "Measured: volume 12.11 Å³/atom (diffraction)."], "structure": {"cell": {"a": 5.372, "b": 5.737, "c": 9.27, "beta": 123.87}, "sites": [["Na", "2a", 0, 0, 0], ["Na", "4e", 0.2176, 0.0657, 0.7434], ["Ni", "2d", 0.5, 0, 0.5], ["F", "4e", 0.1805, 0.1723, 0.4567], ["F", "4e", 0.2421, 0.7173, 0.4205], ["F", "4e", 0.3983, 0.0557, 0.2803]], "relaxed_in": "r²SCAN+U (U = 2.4 eV on Ni)", "before_relaxation": {"source": "a calculated one from the Materials Project", "space_group": "P2_1/c", "cell": {"a": 5.36, "b": 5.702, "c": 9.264, "beta": 124.15}, "sites": [["Na", "2a", 0, 0, 0], ["Na", "4e", 0.2204, 0.0637, 0.7439], ["Ni", "2d", 0.5, 0, 0.5], ["F", "4e", 0.1793, 0.1737, 0.456], ["F", "4e", 0.2417, 0.7167, 0.421], ["F", "4e", 0.3968, 0.0557, 0.2789]]}}, "notes_on_the_results": {"notes": ["A learned potential took the first steps in at least one of the crystal's relaxations, and DFT finished the one that gave this structure. The crystal may be unstable against a distortion of lower symmetry.", "The lowest orders that were compared lie within 1 meV per magnetic atom of each other, so in this method the crystal would order only below about 10 K, if at all, unless other pairs of spins couple more strongly.", "Through its 6 F, Na1 shares faces with 2 Na, edges with 4 Na, and corners with 2 Na (Na–F–Na 110°) and 6 Ni. Through its 8 F, Na2 shares faces with 1 Na and 1 Ni, edges with 6 Na and 2 Ni, and corners with 7 Na and 1 Ni. Through its 6 F, Ni shares faces with 2 Na, edges with 4 Na, and corners with 8 Na.", "Another structure of this formula, one from the Materials Project in space group I4/mmm, lies 80 meV per atom above the crystal.", "The relaxed crystal is itself among the listed phases, one from the Materials Project, and the Materials Project or the COD lists a sample in its space group.", "The magnetic order is undecided, since the lowest states are too close to rank with confidence.", "The gap depends on the order: in r²SCAN+U and on the same k-points, another state, with opposed spins and no net moment, has a gap that is 0.08 eV wider.", "Occupations of the d shells' natural orbitals, out of 1 for each spin, with U = 2.4 eV on Ni: Ni, majority 1.00 × 4, 0.45 and minority 1.00 × 3, 0.30, 0.21.", "The electrons with a U may settle in several states, and this is the lowest that a search found in this cell.", "The band gap is direct, at Γ. Both edges of the gap belong to the majority spin.", "The search for the ground state also went on from the structure and moments of another calculation of this crystal, which had ended lower than its usual starts, and whose times aren't counted here. That calculation began from the measured structure, so the agreement with it isn't a prediction."]}, "run_times": {"relaxation_and_ground_state": ["The learned potential PET-OMat, first guess at the structure, which DFT may not use (20 atoms): 9 s on 4 vCPUs (AMD EPYC).", "r²SCAN+U single point, 10 runs (20 atoms): from 10 s (36 k-points, light settings) to 22 s (48 k-points, spin-polarised, light settings) on 4 vCPUs (AMD EPYC), summing to 2.9 min.", "r²SCAN+U single point, 24 runs (spin-polarised): from 9 s (20 atoms, 36 k-points, light settings) to 2.5 min (40 atoms, 54 k-points, light settings) on 16 vCPUs, summing to 13 min.", "r²SCAN+U search for the lowest filling of the orbitals, 2 runs (20 atoms, 12 k-points, spin-polarised, light settings): 19 s to 9.5 min each on 4 vCPUs (AMD EPYC).", "r²SCAN+U search for the lowest filling of the orbitals (20 atoms, 12 k-points, spin-polarised, light settings): 10 s on 16 vCPUs (Intel Xeon).", "r²SCAN+U relaxation, 5 runs (20 atoms, spin-polarised): from 10 s (40 k-points, 2 steps) to 98 s (40 k-points, 8 steps) on 16 vCPUs, summing to 3.7 min.", "r²SCAN+U single point with band energies, 2 runs (20 atoms, 168 k-points, spin-polarised): 23 s (bands at 31 k-points) and 29 s (bands at 99 k-points) on 16 vCPUs (Intel Xeon).", "Together these used 5.5 vCPU-hours."]}}